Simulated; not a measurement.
{"series": "on bare Ge(100), with buckled dimers (p(2×2)): TiL₄ dissociates at its bond to L", "what_changes": "the ligand L", "about": "These values are gathered from the members' own records, and the series may have further members that aren't given here. A pair of members is compared in the methods that have both. The methods disagree on it if two put it in opposite orders, each by more than any stated margin, and it's otherwise too close to tell if one is within that margin. Signs are counted likewise. A percentage is null where the mean size is within the margin. Agreement between methods doesn't show that they're right.", "quantities": [{"quantity": "the barrier from the lowest earlier minimum on the surface to the saddle, in eV", "methods_and_checks": ["Plane-wave PAW DFT on slabs in the DFT code, with no zero-point terms. A learned potential proposed the structures, r²SCAN+rVV10 converged them, and any other method is a single point on those. This sort of step missed our check against measurements. Against 2 measured activation energies of water's and methanol's sticking on Si(001), with zero-point terms added, r²SCAN+rVV10 was off by 0.45 eV on average (123% of their mean size), and too low in each. On the same structures the error was 0.27 eV (74%) in HSE06-D3(BJ), 0.33 eV (92%) in rev-vdW-DF2, 0.15 eV (40%) in RPBE. An apparent activation energy of sticking is only a rough measure of the saddle's energy from the gas. No precursor was checked. RPBE has no dispersion term, so can put a state that dispersion binds, as it does a large adsorbed molecule, far too high. The methods' agreement is therefore also counted without it."], "members": [{"member": "Cl", "note": "A path with no barrier was found."}, {"member": "NMe₂", "r²SCAN+rVV10": 0.25, "HSE06-D3(BJ)": 0.21, "rev-vdW-DF2": 0.27, "RPBE": 0.34}, {"member": "OiPr", "note": "Its own record lists a doubt.", "r²SCAN+rVV10": 0.23, "HSE06-D3(BJ)": 0.19, "rev-vdW-DF2": 0.28, "RPBE": 0.21}], "agreement": {"margin": 0.03, "all methods but RPBE": {"on_each_member's_sign": {"agree": 2, "disagree": 0}, "on_each_pair's_order": {"agree": 0, "disagree": 0, "too_close_to_tell": 1}}, "all methods": {"on_each_member's_sign": {"agree": 2, "disagree": 0}, "on_each_pair's_order": {"agree": 0, "disagree": 0, "too_close_to_tell": 1}}, "HSE06-D3(BJ) against r²SCAN+rVV10": {"on_each_member's_sign": {"agree": 2, "disagree": 0}, "on_each_pair's_order": {"agree": 0, "disagree": 0, "too_close_to_tell": 1}, "mean_difference": -0.04, "mean_absolute_difference_as_percent_of_the_mean_size": 16.7, "mean_absolute_difference_in_changes_between_members_as_percent_of_their_mean_size": null}, "rev-vdW-DF2 against r²SCAN+rVV10": {"on_each_member's_sign": {"agree": 2, "disagree": 0}, "on_each_pair's_order": {"agree": 0, "disagree": 0, "too_close_to_tell": 1}, "mean_difference": 0.035, "mean_absolute_difference_as_percent_of_the_mean_size": 14.6, "mean_absolute_difference_in_changes_between_members_as_percent_of_their_mean_size": null}, "RPBE against r²SCAN+rVV10": {"on_each_member's_sign": {"agree": 2, "disagree": 0}, "on_each_pair's_order": {"agree": 0, "disagree": 0, "too_close_to_tell": 1}, "mean_difference": 0.035, "mean_absolute_difference_as_percent_of_the_mean_size": 22.9, "mean_absolute_difference_in_changes_between_members_as_percent_of_their_mean_size": null}}}, {"quantity": "the largest rise on the whole way from the reactants to the products, any desorption included, in eV", "methods_and_checks": ["Plane-wave PAW DFT on slabs in the DFT code, with no zero-point terms. A learned potential proposed the structures, r²SCAN+rVV10 converged them, and any other method is a single point on those. This sort of step missed our check against measurements. Against 2 measured activation energies of water's and methanol's sticking on Si(001), with zero-point terms added, r²SCAN+rVV10 was off by 0.45 eV on average (123% of their mean size), and too low in each. On the same structures the error was 0.27 eV (74%) in HSE06-D3(BJ), 0.33 eV (92%) in rev-vdW-DF2, 0.15 eV (40%) in RPBE. An apparent activation energy of sticking is only a rough measure of the saddle's energy from the gas. No precursor was checked. RPBE has no dispersion term, so can put a state that dispersion binds, as it does a large adsorbed molecule, far too high. The methods' agreement is therefore also counted without it."], "members": [{"member": "Cl", "note": "A path with no barrier was found. The rise from the adsorbed complex is unknown."}, {"member": "NMe₂", "r²SCAN+rVV10": 0.25, "HSE06-D3(BJ)": 0.21, "rev-vdW-DF2": 0.27, "RPBE": 0.88}, {"member": "OiPr", "note": "Its own record lists a doubt.", "r²SCAN+rVV10": 0.23, "HSE06-D3(BJ)": 0.19, "rev-vdW-DF2": 0.28, "RPBE": 0.62}], "agreement": {"margin": 0.03, "all methods but RPBE": {"on_each_member's_sign": {"agree": 2, "disagree": 0}, "on_each_pair's_order": {"agree": 0, "disagree": 0, "too_close_to_tell": 1}}, "all methods": {"on_each_member's_sign": {"agree": 2, "disagree": 0}, "on_each_pair's_order": {"agree": 0, "disagree": 0, "too_close_to_tell": 1}}, "HSE06-D3(BJ) against r²SCAN+rVV10": {"on_each_member's_sign": {"agree": 2, "disagree": 0}, "on_each_pair's_order": {"agree": 0, "disagree": 0, "too_close_to_tell": 1}, "mean_difference": -0.04, "mean_absolute_difference_as_percent_of_the_mean_size": 16.7, "mean_absolute_difference_in_changes_between_members_as_percent_of_their_mean_size": null}, "rev-vdW-DF2 against r²SCAN+rVV10": {"on_each_member's_sign": {"agree": 2, "disagree": 0}, "on_each_pair's_order": {"agree": 0, "disagree": 0, "too_close_to_tell": 1}, "mean_difference": 0.035, "mean_absolute_difference_as_percent_of_the_mean_size": 14.6, "mean_absolute_difference_in_changes_between_members_as_percent_of_their_mean_size": null}, "RPBE against r²SCAN+rVV10": {"on_each_member's_sign": {"agree": 2, "disagree": 0}, "on_each_pair's_order": {"agree": 0, "disagree": 0, "too_close_to_tell": 1}, "mean_difference": 0.51, "mean_absolute_difference_as_percent_of_the_mean_size": 212.5, "mean_absolute_difference_in_changes_between_members_as_percent_of_their_mean_size": null}}}, {"quantity": "the saddle's energy from the gas, in eV", "methods_and_checks": ["Plane-wave PAW DFT on slabs in the DFT code, with no zero-point terms. A learned potential proposed the structures, r²SCAN+rVV10 converged them, and any other method is a single point on those. This sort of step missed our check against measurements. Against 2 measured activation energies of water's and methanol's sticking on Si(001), with zero-point terms added, r²SCAN+rVV10 was off by 0.45 eV on average (123% of their mean size), and too low in each. On the same structures the error was 0.27 eV (74%) in HSE06-D3(BJ), 0.33 eV (92%) in rev-vdW-DF2, 0.15 eV (40%) in RPBE. An apparent activation energy of sticking is only a rough measure of the saddle's energy from the gas. No precursor was checked. RPBE has no dispersion term, so can put a state that dispersion binds, as it does a large adsorbed molecule, far too high. The methods' agreement is therefore also counted without it."], "members": [{"member": "Cl", "note": "A path with no barrier was found."}, {"member": "NMe₂", "r²SCAN+rVV10": -2.01, "HSE06-D3(BJ)": -2.03, "rev-vdW-DF2": -1.35, "RPBE": 0.88}, {"member": "OiPr", "note": "Its own record lists a doubt.", "r²SCAN+rVV10": -1.63, "HSE06-D3(BJ)": -1.83, "rev-vdW-DF2": -1.21, "RPBE": 0.62}], "agreement": {"margin": 0.03, "all methods but RPBE": {"on_each_member's_sign": {"agree": 2, "disagree": 0}, "on_each_pair's_order": {"agree": 1, "disagree": 0}}, "all methods": {"on_each_member's_sign": {"agree": 0, "disagree": 2}, "on_each_pair's_order": {"agree": 0, "disagree": 1}}, "HSE06-D3(BJ) against r²SCAN+rVV10": {"on_each_member's_sign": {"agree": 2, "disagree": 0}, "on_each_pair's_order": {"agree": 1, "disagree": 0}, "mean_difference": -0.11, "mean_absolute_difference_as_percent_of_the_mean_size": 6.0, "mean_absolute_difference_in_changes_between_members_as_percent_of_their_mean_size": 47.4}, "rev-vdW-DF2 against r²SCAN+rVV10": {"on_each_member's_sign": {"agree": 2, "disagree": 0}, "on_each_pair's_order": {"agree": 1, "disagree": 0}, "mean_difference": 0.54, "mean_absolute_difference_as_percent_of_the_mean_size": 29.7, "mean_absolute_difference_in_changes_between_members_as_percent_of_their_mean_size": 63.2}, "RPBE against r²SCAN+rVV10": {"on_each_member's_sign": {"agree": 0, "disagree": 2}, "on_each_pair's_order": {"agree": 0, "disagree": 1}, "mean_difference": 2.57, "mean_absolute_difference_as_percent_of_the_mean_size": 141.2, "mean_absolute_difference_in_changes_between_members_as_percent_of_their_mean_size": 168.4}}}, {"quantity": "the adsorption energy, in eV", "methods_and_checks": ["Plane-wave PAW DFT on slabs in the DFT code, with no zero-point terms. A learned potential proposed the structures, r²SCAN+rVV10 converged them, and any other method is a single point on those. This sort of step missed our check against measurements. Against 2 measured activation energies of water's and methanol's sticking on Si(001), with zero-point terms added, r²SCAN+rVV10 was off by 0.45 eV on average (123% of their mean size), and too low in each. On the same structures the error was 0.27 eV (74%) in HSE06-D3(BJ), 0.33 eV (92%) in rev-vdW-DF2, 0.15 eV (40%) in RPBE. An apparent activation energy of sticking is only a rough measure of the saddle's energy from the gas. No precursor was checked. RPBE has no dispersion term, so can put a state that dispersion binds, as it does a large adsorbed molecule, far too high. The methods' agreement is therefore also counted without it."], "members": [{"member": "Cl", "r²SCAN+rVV10": -1.15, "HSE06-D3(BJ)": -1.41, "rev-vdW-DF2": -0.9, "RPBE": 0.25}, {"member": "NMe₂", "r²SCAN+rVV10": -2.26, "HSE06-D3(BJ)": -2.24, "rev-vdW-DF2": -1.63, "RPBE": 0.54}, {"member": "OiPr", "note": "Its own record lists a doubt.", "r²SCAN+rVV10": -1.86, "HSE06-D3(BJ)": -2.02, "rev-vdW-DF2": -1.5, "RPBE": 0.41}], "agreement": {"margin": 0.03, "all methods but RPBE": {"on_each_member's_sign": {"agree": 3, "disagree": 0}, "on_each_pair's_order": {"agree": 3, "disagree": 0}}, "all methods": {"on_each_member's_sign": {"agree": 0, "disagree": 3}, "on_each_pair's_order": {"agree": 0, "disagree": 3}}, "HSE06-D3(BJ) against r²SCAN+rVV10": {"on_each_member's_sign": {"agree": 3, "disagree": 0}, "on_each_pair's_order": {"agree": 3, "disagree": 0}, "mean_difference": -0.133, "mean_absolute_difference_as_percent_of_the_mean_size": 8.3, "mean_absolute_difference_in_changes_between_members_as_percent_of_their_mean_size": 25.2}, "rev-vdW-DF2 against r²SCAN+rVV10": {"on_each_member's_sign": {"agree": 3, "disagree": 0}, "on_each_pair's_order": {"agree": 3, "disagree": 0}, "mean_difference": 0.413, "mean_absolute_difference_as_percent_of_the_mean_size": 23.5, "mean_absolute_difference_in_changes_between_members_as_percent_of_their_mean_size": 34.2}, "RPBE against r²SCAN+rVV10": {"on_each_member's_sign": {"agree": 0, "disagree": 3}, "on_each_pair's_order": {"agree": 0, "disagree": 3}, "mean_difference": 2.16, "mean_absolute_difference_as_percent_of_the_mean_size": 122.8, "mean_absolute_difference_in_changes_between_members_as_percent_of_their_mean_size": 126.1}}}, {"quantity": "the reaction energy, in eV", "methods_and_checks": ["Plane-wave PAW DFT on slabs in the DFT code, with no zero-point terms. A learned potential proposed the structures, r²SCAN+rVV10 converged them, and any other method is a single point on those. This sort of step missed our check against measurements. Against 2 measured activation energies of water's and methanol's sticking on Si(001), with zero-point terms added, r²SCAN+rVV10 was off by 0.45 eV on average (123% of their mean size), and too low in each. On the same structures the error was 0.27 eV (74%) in HSE06-D3(BJ), 0.33 eV (92%) in rev-vdW-DF2, 0.15 eV (40%) in RPBE. An apparent activation energy of sticking is only a rough measure of the saddle's energy from the gas. No precursor was checked. RPBE has no dispersion term, so can put a state that dispersion binds, as it does a large adsorbed molecule, far too high. The methods' agreement is therefore also counted without it."], "members": [{"member": "Cl", "note": "In RPBE another of its products lies lower.", "r²SCAN+rVV10": -1.33, "HSE06-D3(BJ)": -1.63, "rev-vdW-DF2": -1.0, "RPBE": 0.01}, {"member": "NMe₂", "r²SCAN+rVV10": -2.46, "HSE06-D3(BJ)": -2.6, "rev-vdW-DF2": -1.76, "RPBE": 0.51}, {"member": "OiPr", "note": "Its own record lists a doubt. In RPBE another of its products lies lower.", "r²SCAN+rVV10": -2.11, "HSE06-D3(BJ)": -2.26, "rev-vdW-DF2": -1.52, "RPBE": 0.8}], "agreement": {"margin": 0.03, "all methods but RPBE": {"on_each_member's_sign": {"agree": 3, "disagree": 0}, "on_each_pair's_order": {"agree": 3, "disagree": 0}}, "all methods": {"on_each_member's_sign": {"agree": 0, "disagree": 2, "too_close_to_tell": 1}, "on_each_pair's_order": {"agree": 1, "disagree": 2}}, "HSE06-D3(BJ) against r²SCAN+rVV10": {"on_each_member's_sign": {"agree": 3, "disagree": 0}, "on_each_pair's_order": {"agree": 3, "disagree": 0}, "mean_difference": -0.197, "mean_absolute_difference_as_percent_of_the_mean_size": 10.0, "mean_absolute_difference_in_changes_between_members_as_percent_of_their_mean_size": 14.2}, "rev-vdW-DF2 against r²SCAN+rVV10": {"on_each_member's_sign": {"agree": 3, "disagree": 0}, "on_each_pair's_order": {"agree": 3, "disagree": 0}, "mean_difference": 0.54, "mean_absolute_difference_as_percent_of_the_mean_size": 27.5, "mean_absolute_difference_in_changes_between_members_as_percent_of_their_mean_size": 32.7}, "RPBE against r²SCAN+rVV10": {"on_each_member's_sign": {"agree": 0, "disagree": 2, "too_close_to_tell": 1}, "on_each_pair's_order": {"agree": 1, "disagree": 2}, "mean_difference": 2.41, "mean_absolute_difference_as_percent_of_the_mean_size": 122.4, "mean_absolute_difference_in_changes_between_members_as_percent_of_their_mean_size": 144.2}}}]}